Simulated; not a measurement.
{"formula": "Sc2MnFe3", "space_group": "P6_3/mmc", "property": "Bader charges", "method": {"name": "r²SCAN, with Bader's analysis of the density", "program": "our DFT code", "known_error": "In our tests on over 100 crystals, our DFT code's and VASP's mean charges of an element differed by 0.01 e in the median, and by about 0.3 e at most, in perchlorates, where our DFT code's match a calculation with all the electrons."}, "notes": ["A Bader charge is not an oxidation state: in a salt it's usually smaller, and in an alloy it also counts how the atoms share the space.", "Our own script averages the atoms' charges, and gives any maximum of the density on a bond between two like atoms of a non-metal or metalloid to those atoms.", "Electrons between the atoms, as in an electride, count as an atom's unless the density has a maximum there.", "The remaining notes are on the crystal's structure and ground state.", "r²SCAN puts the magnetic metals Cr, Fe and Co too low in energy beside many of their compounds, so one that has been made can seem unstable, most of all where that element is among its competing phases.", "r²SCAN can give a metal moments that are too large, or that the real one lacks, and can choose the wrong order."], "caution": "The crystal's structure or ground state is in some doubt; see the notes after the results.", "values": {"mean_charges_e": {"Sc": 1.43, "Mn": -0.38, "Fe": -0.83}, "mean_basin_volumes_Å3": {"Sc": 11.3, "Mn": 16.1, "Fe": 17.0}}, "structure": {"cell": {"a": 5.029, "c": 8.191}, "sites": [["Sc", "4f", "1/3", "2/3", 0.0655], ["Mn", "2a", 0, 0, 0], ["Fe", "6h", 0.8283, 0.6566, 0.25]], "relaxed_in": "r²SCAN", "starting_structure": "a calculated one from the Alexandria database"}, "ground_state": {"method": "r²SCAN", "program": "our DFT code", "energy_above_hull_meV_per_atom": 73, "magnetic_order": "antiferromagnetic"}, "notes_on_the_results": {"notes": ["The remaining notes are on the crystal's structure and ground state.", "In its magnetic order, a distortion shifts atoms by up to 0.03 Å, which is averaged out in the structure that is given."]}, "run_times": {"this_property": ["Our DFT code, r²SCAN single point with Bader charges (12 atoms, 600 k-points, spin-polarised): 54 s on 16 vCPUs (Intel Xeon)."]}}